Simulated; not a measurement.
{"formula": "Ca3NiTiO6", "space_group": "R-3c", "property": "relaxed structure and formation energy", "method": {"name": "r²SCAN+U (U = 2.4 eV on Ni and 1.4 eV on Ti)", "program": "dft", "known_error": "On oxides and halides with a U in our tests, it missed measured formation enthalpies by 0.03 eV per atom and volumes by 1% on average. Its competing phases and elements may have used any of our builds. Put on one zero, their energies agreed within 0.13 meV per atom in nine of ten, but about one magnetic run in fifty ended in another state."}, "notes": ["A learned potential took the relaxation's first steps, and DFT finished it. No distortion of lower symmetry was looked for, except any that an order of spins or orbitals brings, so the crystal may be unstable against one.", "The hull is built from a list of measured and predicted phases of these elements, in the same method. Most of those were relaxed by a learned potential and then loosely by DFT, which in a few left the potential's cell as it was.", "The energies of the metals with a U, and of O₂, F₂ and Cl₂, each have a shift that is fitted to measured formation enthalpies.", "The formation energy is relative to fcc Ca, Ni's fitted energy, Ti's fitted energy and O₂'s fitted energy.", "Our list of phases has no other structure of this formula, so none was compared.", "The relaxed crystal is itself among the listed phases, one from the Materials Project.", "In our tests on oxides of divalent Mn or Ni, the gap in r²SCAN with a U was mostly too narrow, by up to 1.8 eV.", "r²SCAN+U can choose the wrong magnetic order, or give one to a crystal that really has none."], "caution": "Some of these results are doubtful; see the notes after them.", "values": {"formation_energy_eV_per_atom": -2.924, "energy_above_hull_meV_per_atom": 68, "band_gap_eV": 3.38, "gap_is_direct": false, "least_direct_gap_eV": 3.47, "density_g_per_cm3": 4.08, "volume_Å3_per_atom": 11.93, "magnetic_order": "ferromagnetic", "kind_of_order_is_decided_in_this_method": false, "net_moment_μB_per_formula_unit": 2.0, "dimensions_of_bonding": 3, "is_polar": false, "nearest_neighbours_Å": {"Ti–O": 1.95, "Ni–O": 2.16, "Ca–O": 2.31}, "neighbours": {"Ca": "8 O at 2.31 to 2.76 Å", "Ni": "6 O at 2.16 Å [distorted NiO₆ trigonal prism]", "Ti": "6 O at 1.95 Å [TiO₆ octahedron]", "O": "1 Ti at 1.95 Å, 1 Ni at 2.16 Å and 4 Ca at 2.31 to 2.76 Å"}, "shortest_distances_of_other_pairs_Å": {"Ni–Ti": 2.65, "Ca–Ti": 3.11, "Ca–Ni": 3.31, "Ca–Ca": 3.47}, "lowest_mixture_of_other_formulas": [{"formula": "CaTiO3", "space_group": "Pnma", "share_of_atoms": 0.455, "formation_energy_eV_per_atom": -3.455, "structure_is_from": "the Materials Project"}, {"formula": "CaO", "space_group": "Fm-3m", "share_of_atoms": 0.364, "formation_energy_eV_per_atom": -3.293, "structure_is_from": "the Materials Project"}, {"formula": "NiO", "space_group": "Fm-3m", "share_of_atoms": 0.182, "formation_energy_eV_per_atom": -1.234, "structure_is_from": "the Materials Project"}], "energy_above_that_mixture_meV_per_atom": 68}, "structure": {"cell": {"a": 9.265, "c": 10.594}, "sites": [["Ca", "18e", 0.3568, 0, 0.25], ["Ni", "6a", 0, 0, 0.25], ["Ti", "6b", 0, 0, 0], ["O", "36f", 0.0315, 0.1827, 0.3897]], "relaxed_in": "r²SCAN+U (U = 2.4 eV on Ni and 1.4 eV on Ti)", "before_relaxation": {"source": "a calculated one from the Materials Project", "space_group": "R-3c", "cell": {"a": 9.349, "c": 10.685}, "sites": [["Ca", "18e", 0.3567, 0, 0.25], ["Ni", "6a", 0, 0, 0.25], ["Ti", "6b", 0, 0, 0], ["O", "36f", 0.0303, 0.1826, 0.3897]]}}, "notes_on_the_results": {"notes": ["Another state ties with parallel spins, which are shown by convention.", "The lowest orders that were compared lie within 1 meV per magnetic atom of each other, so in this method the crystal would order only below about 10 K, if at all, unless other pairs of spins couple more strongly.", "Through its 8 O, Ca shares faces with 4 Ca and 2 Ti, edges with 4 Ca and 3 Ni, and corners with 4 Ca, 2 Ni and 2 Ti. Through its 6 O, Ni shares faces with 2 Ti, edges with 9 Ca, and corners with 6 Ca. Through its 6 O, Ti shares faces with 6 Ca and 2 Ni, and corners with 6 Ca.", "The magnetic order is undecided, since the lowest states are too close to rank with confidence.", "Occupations of the d shells' natural orbitals, out of 1 for each spin, with U = 2.4 eV on Ni and 1.4 eV on Ti: Ni, majority 1.00 × 4, 0.99 and minority 1.00 × 2, 0.98, 0.16 × 2; Ti, 0.31 × 2, 0.19, 0.18 × 2 in both spins.", "The electrons with a U may settle in several states, and this is the lowest that a search found in this cell.", "The band gap runs from the top of the valence bands at a point near k = (0, 0, 0.86) in the majority spin to the bottom of the conduction bands at a point near k = (0.24, 0.24, 0) in the other. The least direct gap within one spin lies at a point near k = (0.24, 0.24, 0). Here k is in the reciprocal axes of the conventional cell."]}, "run_times": {"relaxation_and_ground_state": ["The learned potential PET-OMat, first guess at the structure, which DFT may not use (22 atoms): 8 s on 4 vCPUs (AMD EPYC).", "r²SCAN+U single point, 10 runs (22 atoms, spin-polarised): from 12 s (3×3×3 k-mesh, light settings) to 67 s (54 k-points) on 4 vCPUs (AMD EPYC), summing to 5.0 min.", "r²SCAN+U single point, 7 runs (spin-polarised): from 12 s (44 atoms, 16 k-points, light settings) to 56 s (44 atoms, 80 k-points) on 16 vCPUs (AMD EPYC), summing to 2.6 min.", "r²SCAN+U search for the lowest filling of the orbitals, 2 runs (22 atoms, 3×3×3 k-mesh, spin-polarised, light settings): 17 to 63 s each on 4 vCPUs (AMD EPYC).", "r²SCAN+U relaxation (22 atoms, 54 k-points, spin-polarised, 5 steps): 17 s on 16 vCPUs (AMD EPYC).", "r²SCAN+U single point (22 atoms, 3×3×3 k-mesh, light settings): 11 s on 4 vCPUs (AMD EPYC).", "r²SCAN+U single point with band energies, 2 runs (22 atoms, 160 k-points, spin-polarised): 18 s (bands at 18 k-points) and 22 s (bands at 44 k-points) on 16 vCPUs (AMD EPYC).", "Together these used 84 vCPU-minutes."]}}